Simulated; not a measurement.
{"formula": "SrO2", "space_group": "Pnma", "property": "spin–orbit splittings at the band edges", "method": {"name": "r²SCAN with spin–orbit coupling", "program": "dft", "known_error": "In our tests on 11 semiconductors with no atom heavier than tellurium, r²SCAN's split-off energies were typically 5% under the measured ones (in Carrier and Wei, arXiv:cond-mat/0403409), while its gaps are usually too narrow, and its spin splittings have had only one test against measurement (Sakano et al., arXiv:1205.3005)."}, "notes": ["The bands, and so the gap, were made self-consistent with spin–orbit coupling, with no atom moved.", "The crystal has an inversion, which with time reversal keeps every level twofold, so no band's spins are split.", "Coordinates of k are in the reciprocal axes of the conventional cell.", "The remaining notes are on the crystal's structure and ground state.", "The crystal's structure is within 0.1 Å of space group Immm.", "The gap in r²SCAN is typically 20 to 30% too narrow, by our tests."], "caution": "The crystal's structure or ground state is in some doubt; see the notes after the results.", "values": {"r²SCAN_gap_without_the_coupling_eV": 2.74, "r²SCAN_gap_with_the_coupling_eV": 2.74, "valence_top_at": "zone-boundary point k = (0, 0.5, 0)", "conduction_bottom_at": "near k = (0, 0, 0.49)", "valence_spin_splitting_meV": 0, "valence_spin_splitting_coefficient_α_eV_Å": 0, "conduction_spin_splitting_meV": 0, "conduction_spin_splitting_coefficient_α_eV_Å": 0}, "structure": {"cell": {"a": 8.463, "b": 4.895, "c": 4.402}, "sites": [["Sr", "4c", 0.125, 0.25, 0.2432], ["O", "4c", 0.3708, 0.25, 0.5745], ["O", "4c", 0.3794, 0.25, 0.9141]], "relaxed_in": "r²SCAN", "starting_structure": "a calculated one from the Materials Project"}, "ground_state": {"method": "r²SCAN", "program": "dft", "energy_above_hull_meV_per_atom": 23, "magnetic_order": "none"}, "notes_on_the_results": {"notes": ["Without the coupling, neither edge is a threefold level that lies clear of the other bands, so no split-off energy is given.", "The remaining notes are on the crystal's structure and ground state.", "The crystal's relaxation moved far from the starting structure.", "The crystal lies 23 meV per atom above another structure of this formula, one from OQMD in space group C2/c.", "Another structure of this formula, a measured one (COD 1010114) in space group I4/mmm, lies 13 meV per atom below the crystal."]}, "run_times": {"this_property": ["r²SCAN+SOC single point with band energies (12 atoms, 48 k-points, with a search for the band edges): 82 s on 16 vCPUs (AMD EPYC)."]}}